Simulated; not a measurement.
{"step": "SiHI* → SiH* + I*", "face": "tetragonal MoSi₂(112)", "about": "Part of a network of reactions for the thermal atomic layer deposition of MoSi2 on itself. The slab was cut from the crystal at rev-vdW-DF2's lattice (a = 3.215, c = 7.867 Å), and is 8.3 Å thick, with its lowest 57% of atoms held and Si outermost. In rev-vdW-DF2 it had the lowest surface energy of 19 endings of 9 low-index faces that aren't polar, each in its smallest cell, at chemical potentials midway between those of the film's equilibria with its two neighbouring solids. In rev-vdW-DF2's tests of this slab with Cl, CO and an adatom, a finer k-mesh than the energies' moved an energy of adsorption by up to 0.02 eV (1.8%), a wider cell (where the site was the same) by 0.03 eV (2.3%), and more held layers by 0.09 eV (7.4%), where the percentages are of those energies' mean size. Its outer atoms shift off their symmetric places, in patterns that lie within 0.02 eV a cell of one another. The film is taken to be this form of the crystal, though it may grow in another, or be amorphous.", "method": "Plane-wave PAW DFT in our DFT code. rev-vdW-DF2 made the structures and vibrations, from starts that learned potentials proposed, and r²SCAN+rVV10, optB88-vdW and RPBE are single points on those structures. optB88-vdW is close kin to rev-vdW-DF2, so their agreement shows little, and RPBE has no dispersion, so it binds large fragments too weakly. A star marks what is adsorbed. Each fragment is alone in its cell on a clean face, where a film that grows is crowded and rough. Energies are electronic, with no zero-point energy unless they say so. The slab is Mo24Si60, with its lowest 48 atoms held, in a cell of 1.24 nm² by 25 Å, with a dipole correction. Its k-mesh is 2×2 shifted for structures and 3×3 for energies, which are extrapolated from a Gaussian smearing of 0.2 eV. Each energy had a search for lower electronic states. rev-vdW-DF2's also tested for a magnet, and the other methods have spin only where it found one. Wavenumbers are with the slab held still, so by the reduced mass the stretch of a bond to one of its atoms is too low, by up to about half where that atom is much the lighter. Reactants and products are each at their lowest found, and apart, from runs that aren't among those timed here. Atoms count as bonded within 1.22 times the sum of their covalent radii plus 0.1 Å, and hollows of different stacking aren't told apart.", "search": "The learned potential PET-MAD began 18 scans and 40 guesses with the bonds half made, and refined the lowest, which it also tried at 24 other places. Another learned potential climbed from 32 copies of the lowest tops. DFT tried 4 of the lowest paths, and a lower one may exist. Moves between sites and conformers are taken to be faster than the step. One calculator jumped between all these structures, which is the likely cause of any warning on its trajectory's energy.", "known_errors": ["Against 15 barriers of small molecules on Ru, Rh, Ir and NiAl, derived from measurements (three are those of functionals that match molecular beams, one of them RPBE), the mean absolute error was 0.41 eV (46% of the mean size) in rev-vdW-DF2, 0.50 (55%) in r²SCAN+rVV10, 0.35 (39%) in optB88-vdW and 0.16 (18%) in RPBE. On average rev-vdW-DF2 put the 7 from the gas 0.56 eV (77%) too low, the 5 splittings on the surface 0.29 eV (31%) too low and the 3 recombinations 0.28 eV (22%) too high. In rev-vdW-DF2, 29 differences between them of over 0.2 eV (0.87 on average) were 58% off, and 86% had the right sign. So rev-vdW-DF2 missed our pass mark (0.2 eV and 25%, with differences under 50% off and 85% right in sign). RPBE met it. Trends between faces are barely tested. No measured case had a halogen, a precursor or a large ligand, or was on Mo or a silicide.", "A random 162 steps were searched again on PET-MAD alone, about three times as hard and from another seed. In rev-vdW-DF2 its top was over 0.1 eV lower (about 14% of a typical barrier) in 24, and that much higher in 11. Only 10 of the lower ones were converged saddles that lead to the products, and those were at most 0.5 eV lower.", "As a test of the program alone, VASP made r²SCAN+rVV10 single points on the same structures for 1099 steps of smaller fragments without spin. Its barriers differed from our DFT code's by a mean 0.004 eV (0.6% of their mean size), and by at most 0.03."], "outcome": "The top is a saddle that was converged on DFT's forces, with a negative curvature along its mode. DFT relaxations from its two sides gave the structures before and after it. Those could stop at 0.05 eV/Å, so either may be a shelf and no true minimum.", "top_above_the_reactants_eV": {"rev-vdW-DF2": 0.13, "r²SCAN+rVV10": 0.18, "optB88-vdW": 0.2, "RPBE": 0.17, "range": "0.07 eV, 41% of their mean size (0.07 eV without RPBE)"}, "reaction_energy_eV": {"rev-vdW-DF2": -0.33, "r²SCAN+rVV10": -0.4, "optB88-vdW": -0.25, "RPBE": -0.38, "range": "0.15 eV, 44% of their mean size (0.15 eV without RPBE)", "signs": "agree"}, "rates": {"about": "By transition-state theory, at kT/h over the highest in free energy of the top and the two sides, with no tunnelling, diffusion or count of equivalent paths. Where two fragments meet, a constant is per site, and is to be multiplied by both coverages. The adsorbate's atoms vibrate harmonically on a rigid slab, with imaginary modes and those under 50 cm⁻¹ raised to that, which understates the entropy of what is loosely bound.", "°C": [200, 300, 400], "forward": {"rev-vdW-DF2_zero_point_change_to_the_top_eV": -0.03, "rev-vdW-DF2_prefactor_over_the_top_at_300_°C_per_s": "4.9e+12", "log10_rate_constant_per_s": {"rev-vdW-DF2": [11.6, 11.8, 12.0], "r²SCAN+rVV10": [11.0, 11.4, 11.6], "optB88-vdW": [10.8, 11.2, 11.4], "RPBE": [11.2, 11.5, 11.7], "range": [0.8, 0.6, 0.6], "range_without_RPBE": [0.8, 0.6, 0.6]}}, "backward": {"rev-vdW-DF2_zero_point_change_to_the_top_eV": -0.01, "rev-vdW-DF2_prefactor_over_the_top_at_300_°C_per_s": "4.9e+12", "log10_rate_constant_per_s": {"rev-vdW-DF2": [7.9, 8.7, 9.3], "r²SCAN+rVV10": [6.6, 7.7, 8.5], "optB88-vdW": [7.9, 8.8, 9.4], "RPBE": [7.0, 8.0, 8.7], "range": [1.3, 1.1, 0.9], "range_without_RPBE": [1.3, 1.1, 0.9]}}}, "in_rev-vdW-DF2": {"apart": {"SiHI*": "Si to 1 Mo and 1 Si", "I*": "I to 1 Si", "SiH*": "Si to 1 Mo and 4 Si"}, "along_the_path": {"before": {"eV_against_the_top_on_the_structures_mesh": -0.06, "parting_Si1–I3_Å": 2.54, "bonded": "Si to 1 Mo and 2 Si"}, "top": {"eV_against_the_top_on_the_structures_mesh": 0.0, "parting_Si1–I3_Å": 2.96, "bonded": "Si to 1 Mo and 3 Si; I to 1 Si"}, "after": {"eV_against_the_top_on_the_structures_mesh": -0.52, "parting_Si1–I3_Å": 4.34, "bonded": "Si to 1 Mo and 4 Si; I to 1 Si"}}, "at_the_top": {"bonds_to_the_slab_Å": {"Si1–Si(s)": [2.29, 2.7, 2.88], "Si1–Mo(s)": [2.5], "I3–Si(s)": [2.7]}, "own_bonds_Å": {"Si1–H2": 1.49, "Si1–I3": 2.96}, "bader_charge_e": -0.22, "bader_charges_e": {"Si1": 0.75, "H2": -0.59, "I3": -0.38}, "work_function_eV": {"clean": 4.58, "with_it": 4.64}, "d_band_centre_of_the_bonded_atoms_when_clean_eV": -0.28, "largest_move_of_a_slab_atom_Å": 0.61, "wavenumbers_cm-1": "92i 37 42 112 248 309 433 532 2147", "structure_Å": "Si1 0.00 0.00 0.95; H2 0.62 -0.99 1.87; I3 0.97 2.24 2.63; Si(s) 0.57 -1.16 -1.62; Mo(s) -0.18 1.30 -1.18; Si(s) 2.24 0.47 -0.47; Si(s) -2.14 -0.08 0.13; Si(s) 1.65 2.79 0.08"}}, "doubts": ["Some of these results are doubtful; see the notes after them."], "notes_on_the_results": {"doubts": ["SiH* moves distant atoms of the slab by up to 0.42 Å, so its energy may include a change of the face itself.", "The top moves distant atoms of the slab by up to 0.44 Å, so its energy may include a change of the face itself."]}, "run_times": ["a search for a fragment's poses with the learned potential PET-MAD (87 atoms): 178 s on 16 vCPUs (AMD EPYC).", "a search for a step's saddles with the learned potential PET-MAD (87 atoms): 638 s on 16 vCPUs (AMD EPYC).", "rev-vdW-DF2 search for a saddle and its ends in our DFT code, with the learned potential PET-MAD choosing the steps, 2 runs (87 atoms): 344 to 664 s each on 16 vCPUs (AMD EPYC).", "rev-vdW-DF2 relaxation of a slab in our DFT code (84 atoms): 23 s on 16 vCPUs (AMD EPYC).", "rev-vdW-DF2 single point on a slab in our DFT code, with a search for lower electronic states, 3 runs (84 to 87 atoms): 16 to 251 s each on 16 vCPUs (AMD EPYC).", "r²SCAN+rVV10 single point on a slab in our DFT code, with a search for lower electronic states, 2 runs (84 to 87 atoms): 92 to 126 s each on 16 vCPUs (AMD EPYC).", "optB88-vdW single point on a slab in our DFT code, with a search for lower electronic states, 2 runs (84 to 87 atoms): 29 to 49 s each on 16 vCPUs (AMD EPYC).", "RPBE single point on a slab in our DFT code, with a search for lower electronic states, 2 runs (84 to 87 atoms): 34 to 41 s each on 16 vCPUs (AMD EPYC).", "searches for saddles and their ends with a learned potential, and not DFT (87 atoms): 24 s on one shared H100.", "rev-vdW-DF2 force constants of an adsorbate by finite differences in our DFT code (87 atoms): 190 s on 16 vCPUs (AMD EPYC)."]}